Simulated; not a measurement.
{"formula": "SrCo2F6", "space_group": "P-31m", "property": "refractive index and optical absorption", "method": {"name": "r²SCAN+U by independent particles, moved to HSE06's gap, without excitons, local fields, phonons or spin–orbit coupling", "program": "dft", "known_error": "We have no test on magnets, and in our tests on 54 other crystals with direct gaps over 1.2 eV, it missed the refractive index measured below the gap by 3% on average."}, "notes": ["In a magnet one shift for all transitions is crude, and those within an ion's own shell, which colour many such crystals, are missing.", "The onsets share the error of HSE06's gap. In our tests on 44 magnetic insulators of 3d metals, HSE06 missed the measured gap, mostly an edge of absorption, by 0.7 eV on average, and was usually too wide.", "The remaining notes are on the crystal's structure and ground state.", "In our tests on five chlorides and bromides, the gap in r²SCAN with a U was up to 1.5 eV too narrow. We have tested no fluoride, whose gap may be several eV too narrow.", "r²SCAN+U can choose the wrong magnetic order, or give one to a crystal that really has none."], "caution": "Some of these results are doubtful; see the notes after them.", "values": {"refractive_index_at_long_wavelengths": 1.47, "electronic_permittivity": 2.17, "refractive_index_at_589_nm": 1.48, "refractive_index_at_589_nm_by_polarisation": {"across c": 1.49, "along c": 1.47}, "birefringence_at_long_wavelengths": 0.018, "birefringence_at_589_nm": 0.019, "abbe_number": 78, "onset_of_direct_absorption_at_1_per_μm_eV": 5.14, "onset_above_band_gap_eV": 0.06, "onset_of_direct_absorption_at_10_per_μm_eV": 7.97, "direct_absorption_at_589_nm_per_μm": 0, "efficiency_of_an_ideal_solar_cell_0.5_μm_thick_by_direct_absorption_percent": 0.0}, "structure": {"cell": {"a": 5.37, "c": 5.166}, "sites": [["Sr", "1a", 0, 0, 0], ["Co", "2d", "1/3", "2/3", 0.5], ["F", "6k", 0.358, 0, 0.2881]], "relaxed_in": "r²SCAN+U (U = 2.3 eV on Co)", "starting_structure": "a calculated one from the Alexandria database"}, "ground_state": {"method": "r²SCAN+U", "program": "dft", "energy_above_hull_meV_per_atom": 27, "magnetic_order": "ferromagnetic", "kind_of_order_is_decided_in_this_method": false}, "notes_on_the_results": {"notes": ["Every transition is moved up by 1.10 eV, which makes the least direct gap 5.08 eV, as in HSE06. That is also its band gap.", "The transition across r²SCAN+U's least direct gap, at Γ, is forbidden or nearly so: its Kane energy 2|p|²/m is under 0.01 eV. The first transition at that point whose mean Kane energy is 1 eV or more lies 3.02 eV higher.", "Some polarisation reaches 1 per μm at 5.12 eV, but from 5.40 to 6.24 eV none does, and only at 6.36 eV do they all. By axis, it is first reached at 5.12 eV across c and 6.36 eV along c. In between, the strongest absorption falls back to 0.00 per μm, at 5.54 eV.", "Up to 12 eV, the mean ε₂, smoothed, has peaks of 2.0 at 9.6 eV and 1.7 at 10.9 eV.", "A weaker band lies below the main absorption, and the onset at 1 per μm may be either's.", "The remaining notes are on the crystal's structure and ground state.", "The magnetic order is undecided, since the lowest states are too close to rank with confidence."]}, "run_times": {"this_property": ["HSE06 single point (9 atoms, 4×4×4 k-mesh, spin-polarised): 16 s on 16 vCPUs (AMD EPYC).", "r²SCAN+U single point with independent-particle optics, 2 runs (9 atoms, 392 k-points, spin-polarised): 44 s (1 k-point for the optics, 32 empty bands) and 7.5 min (44 empty bands) on 4 vCPUs (AMD EPYC).", "Together these used 37 vCPU-minutes."]}}